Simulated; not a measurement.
{"formula": "PbHg2CdF8", "space_group": "I-4m2", "property": "band gap", "method": {"name": "HSE06, without phonons or spin–orbit coupling, but for the values that name the coupling", "program": "dft", "known_error": "In our tests on 150 semiconductors to which it gave 1 to 4 eV, HSE06 missed the measured gap by 0.3 eV on average, and was up to about 1 eV too narrow in ionic ones."}, "notes": ["HSE06's band edges were sought on its k-mesh, at points where the ground state's bands lie at or near their edges, and where its own levels pointed to a narrower gap. So a place that symmetry doesn't fix is usually taken from those bands, and is only rough.", "The change that spin–orbit coupling makes to the gap is from HSE06 made self-consistent with it.", "In our tests on five halides of Tl or Pb, HSE06's gap with the coupling was 0.4 to 1.0 eV narrower than the measured one.", "Coordinates of k are in the reciprocal axes of the conventional cell."], "values": {"band_gap_eV": 3.39, "gap_type": "indirect", "valence_top_at": "zone-boundary point k = (0.5, 0.5, 0.5)", "conduction_bottom_at": "Γ", "least_direct_gap_eV": 4.23, "least_direct_gap_at": "near k = (0.4, 0, 0)", "band_gap_with_spin_orbit_eV": 3.38, "least_direct_gap_with_spin_orbit_eV": 4.2}, "structure": {"cell": {"a": 5.59, "c": 11.202}, "sites": [["Pb", "2a", 0, 0, 0], ["Hg", "2b", 0, 0, 0.5], ["Hg", "2c", 0, 0.5, 0.25], ["Cd", "2d", 0, 0.5, 0.75], ["F", "16j", 0.2396, 0.2481, 0.63]], "relaxed_in": "r²SCAN", "starting_structure": "a calculated one from the Alexandria database"}, "ground_state": {"method": "r²SCAN", "program": "dft", "energy_above_hull_meV_per_atom": 7, "band_gap_eV": 2.44, "band_gap_with_spin_orbit_eV": 2.43, "magnetic_order": "none"}, "run_times": {"this_property": ["HSE06 single point with band energies, 2 runs (12 atoms): 20 s (75 k-points, bands at 6 k-points) and 21 s (3×3×3 k-mesh, bands at 2 k-points) on 16 vCPUs.", "HSE06+SOC single point with band energies (12 atoms, 3×3×3 k-mesh, bands at 2 k-points): 2.0 min on 16 vCPUs (Intel Xeon).", "Together these used 43 vCPU-minutes."]}}